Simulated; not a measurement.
{"formula": "Ag4CoF7", "space_group": "P-1", "property": "orbital make-up of the electronic states", "method": {"name": "r²SCAN+U (U = 2.3 eV on Co), with Löwdin's projections of the states", "program": "our DFT code", "known_error": "In our tests on eleven compounds of Cr to Ni, VASP's U, which acts on other orbitals than our DFT code's, gave the d states 1 to 9 points more of the valence edge, in one made the lowest empty state another band's, and moved the d states' centre up by up to 0.4 eV and the anion's p down by up to 0.6 in the five where those were compared, while another choice of orbitals often changes a share by 10 to 60% of itself."}, "notes": ["Our DFT code projects the states on free atoms' orbitals, made orthogonal by Löwdin's method, and our own script averages over energy, so counts and shares are approximate.", "A shell's centre is the mean energy of the middle 80% of its filled states, over all its element's atoms, and its marks are the means around their 10% and 90% points. Its count includes its share of the bonds, so a formally empty shell has one too.", "What a shell has below the lowest energy that is counted, as in the 2s bands of N, O and F, is left out, so its count can be short.", "Energies are from the valence-band top, and states are counted down to −12 eV. A shell may have gaps between its marks, so its centre is a mean and needn't be a level. Weight in a distant band can pull a mark far out, and the centre too.", "The U lowers the filled states of the shell that it acts on and raises the empty ones, so these figures depend on its size.", "The shares of the highest filled and the lowest empty state are means over any states that are degenerate with them. Those within 0.3 eV can differ, since a flatter band nearby can outweigh that state.", "The rest of the states lies in shells that aren't named, such as most elements' outer s, or in no orbital, as between the atoms. Most metals' empty p shells aren't projected on, so their neighbours' counts and shares take in part of that weight.", "The remaining notes are on the crystal's structure and ground state.", "In our tests on five chlorides and bromides, the gap in r²SCAN with a U was up to 1.5 eV too narrow. We have tested no fluoride, whose gap may be several eV too narrow.", "r²SCAN+U can choose the wrong magnetic order, or give one to a crystal that really has none."], "caution": "The crystal's structure or ground state is in some doubt; see the notes after the results.", "structure": {"cell": {"a": 3.981, "b": 5.311, "c": 8.082, "alpha": 79.2, "beta": 81.53, "gamma": 89.22}, "sites": [["Ag", "2i", 0.2518, 0.811, 0.3981], ["Ag", "2i", 0.4609, 0.4211, 0.184], ["Co", "1a", 0, 0, 0], ["F", "1d", 0.5, 0, 0], ["F", "2i", 0.0294, 0.3376, 0.8629], ["F", "2i", 0.06, 0.8749, 0.7966], ["F", "2i", 0.2948, 0.2732, 0.4725]], "relaxed_in": "r²SCAN+U (U = 2.3 eV on Co)", "starting_structure": "a calculated one from the Alexandria database"}, "values": {"filled_shells": {"Ag 4d": {"electrons_per_atom": 9.9, "centre_eV": -1.41, "lower_mark_eV": -3.3, "upper_mark_eV": -0.5}, "Co 3d": {"electrons_per_atom": 6.7, "centre_eV": -5.98, "lower_mark_eV": -8.2, "upper_mark_eV": -2.4}, "F 2p": {"electrons_per_atom": 5.7, "centre_eV": -4.24, "lower_mark_eV": -6.1, "upper_mark_eV": -1.8}}, "shares_within_0.3_eV_of_the_valence_band_top_percent": {"Ag 4d": 71, "F 2p": 26, "Co 3d": 1, "the rest": 2}, "shares_within_0.3_eV_of_the_conduction_band_bottom_percent": {"Co 3d": 80, "F 2p": 13, "Ag 4d": 6, "the rest": 1}, "shares_of_the_highest_filled_state_percent": {"Ag 4d": 69, "F 2p": 28, "Co 3d": 2, "the rest": 1}, "shares_of_the_lowest_empty_state_percent": {"Co 3d": 82, "F 2p": 11, "Ag 4d": 5, "the rest": 2}}, "ground_state": {"method": "r²SCAN+U", "program": "our DFT code", "energy_above_hull_meV_per_atom": 35, "magnetic_order": "antiferromagnetic"}, "notes_on_the_results": {"notes": ["The remaining notes are on the crystal's structure and ground state.", "The crystal's relaxation began in space group C2/m with 12 atoms in the primitive cell, and didn't keep that symmetry.", "The electrons with a U may settle in several states, and this is the lowest that a search found in this cell."]}, "run_times": {"this_property": ["Our DFT code, r²SCAN+U single point with density of states (24 atoms, 96 k-points, 616-point k-mesh for the density of states, spin-polarised): 2.4 min on 16 vCPUs (AMD EPYC)."]}}